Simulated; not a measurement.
{"formula": "ScZrMo2C3", "space_group": "Cm", "property": "Bader charges", "method": {"name": "r²SCAN, with Bader's analysis of the density", "program": "our DFT code", "known_error": "In our tests on over 100 crystals, our DFT code's and VASP's mean charges of an element differed by 0.01 e in the median, and by about 0.3 e at most, in perchlorates, where our DFT code's match a calculation with all the electrons."}, "notes": ["Sites are numbered by element in the order of the structure's list, and are given only where an element's atoms differ by 0.05 e or more.", "A Bader charge is not an oxidation state: in a salt it's usually smaller, and in an alloy it also counts how the atoms share the space.", "Our own script averages the atoms' charges, and gives any maximum of the density on a bond between two like atoms of a non-metal or metalloid to those atoms.", "Electrons between the atoms, as in an electride, count as an atom's unless the density has a maximum there."], "values": {"mean_charges_e": {"Sc": 1.67, "Zr": 1.78, "Mo": 0.9, "C": -1.75}, "charges_of_unlike_sites_e": {"Mo1": 0.94, "Mo2": 0.86, "C1": -1.72, "C2": -1.81, "C3": -1.73}, "mean_basin_volumes_Å3": {"Sc": 10.0, "Zr": 13.1, "Mo": 15.7, "C": 12.4}}, "structure": {"cell": {"a": 11.203, "b": 3.243, "c": 5.451, "beta": 112.07}, "sites": [["Sc", "2a", 0, 0, 0], ["Zr", "2a", 0.2425, 0, 0.6182], ["Mo", "2a", 0.4752, 0, 0.4498], ["Mo", "2a", 0.7621, 0, 0.155], ["C", "2a", 0.3528, 0, 0.0514], ["C", "2a", 0.6201, 0, 0.3054], ["C", "2a", 0.8873, 0, 0.5618]], "relaxed_in": "r²SCAN", "starting_structure": "a calculated one from the Open Quantum Materials Database"}, "ground_state": {"method": "r²SCAN", "program": "our DFT code", "energy_above_hull_meV_per_atom": 67, "magnetic_order": "none"}, "run_times": {"this_property": ["Our DFT code, r²SCAN single point with Bader charges (7 atoms, 1,024 k-points): 16 s on 16 vCPUs (AMD EPYC)."]}}